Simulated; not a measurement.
{"material": "amorphous Mo₄₄B₂₆Zn₁₈Al₁₂", "family": "amorphous metals", "design": {"base": "Mo", "second": "B", "second_percent": 26, "third": "Zn", "third_percent": 18, "fourth": "Al", "fourth_percent": 12}, "nominal_atomic_percent": {"Al": 12.0, "B": 26.0, "Mo": 44.0, "Zn": 18.0}, "method": "One cell of this glass, which learned potentials quenched from the melt and DFT then relaxed. One cell's values scatter about the glass's. So fast a quench leaves more disorder than a real glass has, and the composition may really crystallise or unmix. VASP then calculated the cells in r²SCAN at one k-point, without spin. A cell counts as relaxed if no force is over 0.15 eV/Å. For the moduli, our DFT code relaxed the atoms of this cell further, to a tolerance of 0.01 eV/Å, in r²SCAN at one k-point, at VASP's volume and with spin treated as in VASP. No atom moved by more than 0.02 Å. Our DFT code then relaxed the atoms again under each of six strains, at ±1%. A cell gives no moduli if an atom then moves by over 0.15 Å. One k-point is coarse for a metal, so a finer mesh could move the moduli either way. The moduli are Voigt's averages, an upper bound. Neighbours are counted within the mean of their solid-angle shells (but within 0.4 Å of the sum of their covalent radii for a pair of B or P with B, Si, P or Ge), and their means are over the atoms. The mean bond length averages each kind of bond's median. The formation energy is from the elements' crystals and molecules, whose runs had their own cutoff and k-meshes, with no correction.", "check_against_measurements": {"summary": "Against measurements on amorphous metals, this method's mean error, and its root-mean-square error in a change, were: density 3% high and 9% (31 cases); Young's modulus 9% low and 17% (58 cases, and 2 with no value). Over amorphous materials of all sorts, they were 1% high and 2% for 50 bond lengths, and 1% high and 13% for 53 coordination numbers. No formation energy or thermal conductivity was compared. Magnetisations were compared almost only for alloys rich in Fe, Co and Ni. The spins start parallel, so a dilute alloy can keep a moment here and really be no ferromagnet, as Co₄₅Y₅₅ did, with 0.12 T. Moduli for which DFT relaxed the atoms under strain, as here, weren't compared with measurements. In those that were, a learned potential proposed how the atoms shift, which relaxes them less fully, and so gives stiffer values. So this record's method is probably further below measured moduli, on average, than that comparison shows.", "properties": {"density": {"bar": "missed, with an error in a change of 9%, against a bar of 5.5% and 80% for predicting no change", "least_change_taken_as_resolved": "10%"}, "Young's modulus": {"bar": "unchecked", "least_change_taken_as_resolved": "22%"}}}, "atoms_in_the_cell": {"Al": 12, "B": 26, "Mo": 44, "Zn": 18}, "density_g_per_cm3": 7.653, "youngs_modulus_gpa": 154.402, "mean_coordination": 11.32, "mean_bond_length_angstrom": 2.622, "formation_energy_ev_per_atom": 0.022, "bulk_modulus_gpa": 179.92, "shear_modulus_gpa": 56.892, "failures": [], "structure_from_the_learned_potential": {"cubic_cell_side_angstrom": 10.92, "positions_angstrom": {"Al": [[9.436, 4.935, 6.14], [10.291, 1.282, 2.385], [2.938, 1.001, 6.438], [0.893, 6.269, 4.815], [3.768, 9.342, 2.275], [10.119, 7.424, 6.549], [0.181, 1.154, 7.664], [6.166, 10.133, 2.597], [1.465, 7.426, 2.275], [1.414, 6.34, 10.556], [4.76, 10.031, 5.334], [8.742, 0.321, 8.611]], "B": [[5.201, 7.01, 10.121], [10.571, 10.507, 1.215], [2.596, 9.275, 5.965], [7.2, 6.243, 3.832], [6.467, 8.425, 5.923], [7.716, 4.092, 9.364], [1.739, 8.279, 9.269], [9.202, 0.761, 4.395], [7.692, 7.856, 4.658], [7.726, 4.277, 7.405], [2.004, 9.94, 9.918], [5.219, 7.287, 1.08], [7.551, 0.794, 6.465], [8.029, 5.528, 2.364], [4.888, 8.281, 8.911], [9.214, 8.649, 4.768], [1.285, 10.328, 6.498], [0.352, 5.484, 2.735], [4.003, 4.284, 9.509], [9.322, 2.435, 3.97], [7.707, 1.664, 4.853], [9.976, 10.332, 10.47], [6.19, 3.966, 6.579], [3.848, 7.008, 2.215], [6.638, 7.703, 9.13], [4.873, 5.485, 6.898]], "Mo": [[1.335, 10.262, 2.794], [8.496, 8.643, 10.095], [4.483, 7.634, 6.56], [6.135, 9.855, 7.772], [9.671, 3.396, 8.425], [4.104, 3.444, 7.505], [7.102, 6.145, 0.101], [5.008, 4.855, 4.819], [2.201, 1.28, 9.078], [1.856, 3.906, 9.344], [3.154, 9.626, 8.057], [3.393, 6.412, 8.686], [0.117, 9.739, 8.553], [9.803, 10.364, 6.178], [9.424, 6.504, 3.952], [2.705, 5.196, 6.209], [0.487, 8.801, 0.281], [3.052, 7.708, 4.387], [7.641, 4.009, 4.22], [6.893, 2.35, 8.074], [7.471, 10.173, 4.8], [6.018, 9.023, 10.905], [5.548, 7.805, 3.902], [3.826, 5.43, 0.458], [9.696, 3.927, 2.184], [7.556, 7.824, 2.069], [0.505, 5.388, 7.847], [8.473, 6.108, 8.522], [7.672, 1.461, 2.688], [9.3, 2.29, 6.231], [5.645, 5.52, 2.379], [5.682, 3.203, 10.333], [3.346, 8.149, 10.848], [2.976, 3.077, 4.749], [0.156, 3.835, 4.335], [8.379, 10.487, 1.122], [8.154, 8.667, 7.436], [2.716, 5.105, 3.122], [9.922, 6.646, 1.214], [5.93, 5.321, 8.75], [0.621, 1.04, 4.823], [0.626, 8.929, 4.791], [5.593, 1.819, 5.546], [7.021, 6.169, 6.131]], "Zn": [[7.18, 3.697, 1.464], [5.148, 2.884, 2.991], [1.284, 3.063, 6.796], [1.582, 0.531, 0.531], [1.282, 4.323, 1.053], [3.241, 2.551, 0.472], [1.716, 7.612, 7.026], [0.012, 2.406, 10.729], [10.062, 4.831, 10.415], [4.01, 10.77, 10.484], [1.701, 2.306, 2.585], [3.519, 0.756, 3.659], [9.945, 8.905, 2.651], [5.421, 1.12, 1.165], [8.385, 2.266, 10.712], [4.659, 1.035, 8.32], [6.608, 0.514, 10.014], [10.52, 7.329, 9.281]]}}, "structure_relaxed_by_dft": {"cubic_cell_side_angstrom": 10.921, "positions_angstrom": {"Al": [[9.449, 4.828, 6.125], [10.301, 1.331, 2.279], [2.909, 0.959, 6.429], [0.908, 6.313, 4.85], [3.78, 9.395, 2.201], [10.109, 7.409, 6.539], [0.065, 1.148, 7.528], [6.198, 10.195, 2.606], [1.524, 7.45, 2.277], [1.436, 6.306, 10.543], [4.756, 10.044, 5.52], [8.804, 0.32, 8.806]], "B": [[5.159, 6.968, 10.204], [10.627, 10.507, 1.201], [2.55, 9.403, 5.943], [7.253, 6.338, 3.868], [6.479, 8.418, 5.917], [7.789, 4.139, 9.36], [1.738, 8.25, 9.258], [9.171, 0.708, 4.321], [7.698, 7.918, 4.684], [7.739, 4.255, 7.486], [1.982, 9.913, 9.848], [5.217, 7.296, 1.119], [7.55, 0.366, 6.941], [8.015, 5.62, 2.365], [4.846, 8.186, 8.947], [9.227, 8.674, 4.814], [1.149, 10.34, 6.469], [0.398, 5.554, 2.749], [4.015, 4.235, 9.61], [9.353, 2.398, 3.972], [7.681, 1.743, 4.458], [10.016, 10.302, 10.455], [6.193, 3.976, 6.687], [3.824, 7.049, 2.248], [6.62, 7.661, 9.135], [4.942, 5.397, 6.87]], "Mo": [[1.319, 10.356, 2.808], [8.52, 8.52, 10.125], [4.574, 7.527, 6.591], [6.1, 9.828, 8.016], [9.734, 3.331, 8.361], [4.068, 3.414, 7.591], [7.117, 6.209, 0.128], [5.022, 4.54, 4.85], [2.053, 1.295, 9.003], [1.881, 3.919, 9.27], [3.189, 9.59, 8.044], [3.404, 6.328, 8.685], [0.141, 9.755, 8.556], [9.755, 10.314, 6.188], [9.456, 6.549, 3.952], [2.73, 5.183, 6.207], [0.496, 8.763, 0.284], [3.101, 7.762, 4.465], [7.7, 4.027, 4.178], [6.885, 2.309, 8.131], [7.422, 10.356, 4.916], [6.011, 9.021, 10.891], [5.561, 7.95, 3.888], [3.876, 5.428, 0.523], [9.741, 3.973, 2.198], [7.622, 7.896, 2.108], [0.537, 5.389, 7.786], [8.494, 6.145, 8.465], [7.721, 1.496, 2.389], [8.842, 2.105, 6.23], [5.629, 5.648, 2.562], [5.773, 3.243, 10.473], [3.322, 8.132, 10.857], [3.015, 2.933, 4.739], [0.205, 3.827, 4.268], [8.402, 10.381, 1.065], [8.132, 8.707, 7.404], [2.722, 5.143, 3.193], [9.939, 6.644, 1.205], [5.891, 5.307, 8.815], [0.506, 1.081, 4.76], [0.655, 8.968, 4.756], [5.848, 1.818, 5.707], [7.042, 6.126, 6.162]], "Zn": [[7.155, 3.834, 1.547], [4.56, 3.195, 2.413], [1.286, 3.048, 6.77], [1.601, 0.5, 0.466], [1.318, 4.332, 1.069], [3.267, 2.512, 0.199], [1.752, 7.623, 7.002], [0.063, 2.461, 10.712], [10.024, 4.819, 10.387], [3.967, 10.748, 10.44], [1.771, 2.295, 2.514], [3.798, 0.764, 3.499], [9.996, 8.929, 2.666], [5.22, 1.098, 1.255], [8.445, 2.384, 10.681], [4.609, 1.021, 8.36], [6.557, 0.6, 10.182], [10.579, 7.315, 9.221]]}}, "run_times": ["tight r²SCAN relaxation in our DFT code, 6 runs (100 atoms): 19 to 36 s each on 16 vCPUs (AMD EPYC).", "r²SCAN relaxations in our DFT code at a strain of each sign, 18 runs (100 atoms): 41 to 161 s each on 16 vCPUs (AMD EPYC, Intel Xeon)."]}